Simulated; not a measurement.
{"formula": "NbVCr", "space_group": "Imma", "property": "electric field gradients and quadrupole couplings", "method": {"name": "r²SCAN", "program": "dft", "known_error": "In our tests on 74 crystals, none a known magnet or with a U, 83 quadrupole couplings lay typically 10% from the measured ones, but small ones can be far off, and in four salts with nearly degenerate d orbitals Fe's Mössbauer splittings were mostly 1.6 to 3 times too large."}, "notes": ["The gradients are for atoms at rest. Vzz is the tensor's principal value of largest size. A coupling is the size of eQVzz/h, for the isotope's tabulated quadrupole moment Q (Stone, IAEA, INDC(NDS)-0833, 2021).", "The gradients are those of the magnetic state, whose order, uneven filling of the orbitals or slight distortion can give a site a gradient or an asymmetry that the structure's symmetry forbids. Where it makes a site's atoms differ, the largest is given. An NQR line leaves out the hyperfine field of that order, which would split it.", "The remaining notes are on the crystal's structure and ground state.", "r²SCAN puts the magnetic metals Cr, Fe and Co too low in energy beside many of their compounds, so one that has been made can seem unstable, most of all where that element is among its competing phases."], "caution": "Some of these results are doubtful; see the notes after them.", "values": {"sites": {"Nb": {"Vzz_1e21_V_per_m2": 1.28, "asymmetry": 0.79, "Vzz_axis": "along b", "isotope": "93Nb", "quadrupole_coupling_size_MHz": 9.9, "highest_NQR_line_MHz": 1.56}, "V": {"Vzz_1e21_V_per_m2": 0.46, "asymmetry": 0.98, "isotope": "51V", "quadrupole_coupling_size_MHz": 0.583, "highest_NQR_line_MHz": 0.112}, "Cr": {"Vzz_1e21_V_per_m2": -0.45, "asymmetry": 0.99, "isotope": "53Cr", "quadrupole_coupling_size_MHz": 1.63, "highest_NQR_line_MHz": 0.937}}}, "structure": {"cell": {"a": 4.914, "b": 5.039, "c": 6.996}, "sites": [["Nb", "4e", 0, 0.25, 0.6238], ["V", "4a", 0, 0, 0], ["Cr", "4c", 0.25, 0.25, 0.25]], "relaxed_in": "r²SCAN", "starting_structure": "a calculated one from the Materials Project"}, "ground_state": {"method": "r²SCAN", "program": "dft", "energy_above_hull_meV_per_atom": 23, "magnetic_order": "antiferromagnetic", "kind_of_order_is_decided_in_this_method": false}, "notes_on_the_results": {"notes": ["By Löwdin's projections, Nb's d orbitals hold 4.27 electrons, and dxy + dx²−y² − (dxz + dyz)/2 − dz² is +0.07, with z along the axis of Vzz. These counts move charge from anions to cations, so they compare only between sites with like neighbours, and to about 0.03 electron. A positive imbalance makes Vzz more positive, but uneven p orbitals, which aren't counted, often outweigh it.", "At V and Cr, a coarser mesh of k-points may change the gradient by up to a quarter, or by 0.04 × 10²¹ V/m² where it is small.", "Where the asymmetry is near 1, Vzz's sign and axis say little.", "The remaining notes are on the crystal's structure and ground state.", "The magnetic order is undecided, since the lowest states are too close to rank with confidence. DFT often gives a metal weak moments that the real one lacks, so this one's may not be real."]}, "run_times": {"this_property": ["r²SCAN single point with electric field gradients, 2 runs (6 atoms, spin-polarised): 1.8 min (13×13×13 k-mesh) and 3.6 min (17×17×17 k-mesh) on 16 vCPUs (AMD EPYC).", "r²SCAN single point (6 atoms, 10×10×10 k-mesh, spin-polarised): 51 s on 16 vCPUs (AMD EPYC).", "Together these used 1.7 vCPU-hours."]}}